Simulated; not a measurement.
{"formula": "C6H12ClNO2", "space_group": "P2_1", "property": "relaxed structure and formation energy", "method": {"name": "r²SCAN+rVV10", "program": "dft", "known_error": "On molecular and organic crystals with hydrogen in our tests, none with a Hubbard U, it put 14 formation energies 0.1 eV per atom below their measured enthalpies, and made volumes 5% too small, on average. Its competing phases and elements may have used any of our builds. Put on one zero, their energies agreed within 0.13 meV per atom in nine of ten, but about one magnetic run in fifty ended in another state."}, "notes": ["The hull is built from a list of measured and predicted phases of these elements, in the same method. Most of those were relaxed by a learned potential and then loosely by DFT, which in a few left the potential's cell as it was.", "The formation energy leaves out zero-point energy, which matters with so much hydrogen, and in our tests those of compounds rich in N–H bonds lay 0.06 to 0.19 eV per atom below their measured enthalpies.", "The cohesive energy is relative to free atoms, and not to free molecules.", "An organic compound can lie far above the hull and still keep, since its bonds change only over high barriers.", "The groups are judged by their atoms' distances, and leave out bonds to metals.", "A label such as C1 counts that element's sites, in the structure's order.", "The formation energy is relative to graphite, H₂ molecules, O₂ molecules, N₂ molecules and Cl₂ molecules.", "In a crystal of molecules, the gap in r²SCAN+rVV10 was typically 35 to 45% narrower than by G₀W₀ in our tests."], "values": {"formation_energy_eV_per_atom": -0.433, "energy_above_hull_meV_per_atom": 109, "cohesive_energy_eV_per_atom": 4.35, "band_gap_eV": 5.46, "gap_is_direct": false, "least_direct_gap_eV": 5.51, "density_g_per_cm3": 1.44, "volume_Å3_per_atom": 8.66, "magnetic_order": "none", "covalent_groups_of_non_metals_per_formula_unit": {"C6H12NO2": 1}, "dimensions_of_bonding": 0, "is_polar": true, "nearest_neighbours_Å": {"H–O": 1.01, "H–N": 1.03, "C–H": 1.09, "C–O": 1.22, "H–Cl": 1.96}, "neighbours": {"C1 and C2": "2 H at 1.09 to 1.10 Å (107 to 108° apart) and 2 C at 1.52 to 1.53 Å (C–C–C 110 to 111°)", "C3 and C6": "2 H at 1.09 Å (109° apart), 1 N at 1.49 Å and 1 C at 1.52 Å (N–C–C 109 to 110°)", "C4": "1 H at 1.10 Å and 3 C (1 at 1.51, 1 at 1.52 and 1 at 1.53 Å)", "C5": "2 O at 1.22 and 1.33 Å (123° apart) and 1 C at 1.51 Å", "H1, H2, H3, H4, H5, H6, H7, H10 and H12": "1 C at 1.09 to 1.10 Å", "H8": "1 N at 1.04 Å, facing 1 Cl at 2.11 Å (N–H···Cl 160°)", "H9": "1 N at 1.03 Å, facing 1 O at 2.23 Å (N–H···O 120°)", "H11": "1 O at 1.01 Å, facing 1 Cl at 1.96 Å (O–H···Cl 178°)", "O1": "1 C at 1.22 Å", "O2": "1 H at 1.01 Å and 1 C at 1.33 Å", "N": "2 H at 1.03 and 1.04 Å (106° apart) and 2 C at 1.49 Å (C–N–C 114°)", "Cl": "1 H at 1.96 Å"}, "lowest_mixture_of_other_formulas": [{"formula": "H2O", "space_group": "R-3", "share_of_atoms": 0.273, "formation_energy_eV_per_atom": -1.067, "structure_is_from": "the Materials Project"}, {"formula": "NH4Cl", "space_group": "P-43m", "share_of_atoms": 0.273, "formation_energy_eV_per_atom": -0.706, "structure_is_from": "the Materials Project"}, {"formula": "CH4", "space_group": "I-43m", "share_of_atoms": 0.227, "formation_energy_eV_per_atom": -0.258, "structure_is_from": "the Materials Project"}, {"formula": "C", "share_of_atoms": 0.227}], "energy_above_that_mixture_meV_per_atom": 109}, "measured": ["Measured at 173 K: a = 7.255 Å, b = 7.202 Å, c = 7.789 Å and β = 97.82° (Narasegowda et al., Acta Crystallographica E, 2005; COD 2205316). The relaxed volume is 5.5% smaller. In the measured cell, the relaxed fractional coordinates put every atom but H within 0.11 Å of its measured place, and every H within 0.22 Å. A measured place of H is often rough, above all where it was found with X-rays, which hardly see H and put it too near the atom that it is bonded to.", "Measured: volume 9.16 Å³/atom (173 K, diffraction)."], "structure": {"cell": {"a": 7.132, "b": 6.982, "c": 7.729, "beta": 98.06}, "sites": [["C", "2a", 0.0353, 0, 0.2646], ["C", "2a", 0.0629, 0.5483, 0.5777], ["C", "2a", 0.0899, 0.5514, 0.9039], ["C", "2a", 0.2527, 0.4432, 0.5922], ["C", "2a", 0.3477, 0.4701, 0.4311], ["C", "2a", 0.3796, 0.4965, 0.7601], ["H", "2a", 0.0242, 0.0105, 0.5451], ["H", "2a", 0.0298, 0.5073, 0.0194], ["H", "2a", 0.071, 0.847, 0.2653], ["H", "2a", 0.0894, 0.7029, 0.5752], ["H", "2a", 0.118, 0.7052, 0.9106], ["H", "2a", 0.1677, 0.0794, 0.2691], ["H", "2a", 0.2242, 0.2886, 0.5961], ["H", "2a", 0.2636, 0.3073, 0.9177], ["H", "2a", 0.3644, 0.4927, 0.0257], ["H", "2a", 0.4147, 0.6488, 0.7643], ["H", "2a", 0.4142, 1.003, 0.6494], ["H", "2a", 0.4898, 0.9137, 0.2208], ["O", "2a", 0.2609, 0.465, 0.284], ["O", "2a", 0.466, 0.9943, 0.535], ["N", "2a", 0.2784, 0.4554, 0.9123], ["Cl", "2a", 0.3078, 0.0143, 0.8697]], "relaxed_in": "r²SCAN+rVV10", "before_relaxation": {"source": "a measured one from the Crystallography Open Database", "space_group": "P2_1", "cell": {"a": 7.255, "b": 7.202, "c": 7.789, "beta": 97.82}, "sites": [["C", "2a", 0.0219, 0, 0.2639], ["C", "2a", 0.0732, 0.5458, 0.5771], ["C", "2a", 0.1028, 0.5475, 0.9034], ["C", "2a", 0.2607, 0.4432, 0.5899], ["C", "2a", 0.3535, 0.4739, 0.4291], ["C", "2a", 0.3866, 0.4953, 0.7573], ["H", "2a", 0.0077, 0.0074, 0.5297], ["H", "2a", 0.0422, 0.5074, 0.0037], ["H", "2a", 0.0528, 0.8661, 0.2645], ["H", "2a", 0.0939, 0.6814, 0.5711], ["H", "2a", 0.121, 0.6836, 0.9112], ["H", "2a", 0.1395, 0.0709, 0.2696], ["H", "2a", 0.2337, 0.3074, 0.5963], ["H", "2a", 0.275, 0.3196, 0.909], ["H", "2a", 0.369, 0.4866, 0.002], ["H", "2a", 0.4175, 0.6291, 0.7559], ["H", "2a", 0.426, 0.9956, 0.642], ["H", "2a", 0.496, 0.9238, 0.234], ["O", "2a", 0.271, 0.4762, 0.2866], ["O", "2a", 0.4631, 0.9857, 0.5388], ["N", "2a", 0.2883, 0.4532, 0.9098], ["Cl", "2a", 0.3018, 0.0191, 0.8721]]}}, "notes_on_the_results": {"notes": ["DFT reaches this structure both by itself and after a learned potential has taken the relaxation's first steps. No distortion of lower symmetry was looked for, except any that an order of spins or orbitals brings, so the crystal may be unstable against one.", "Its volume ends 5% smaller than in the measured structure from which it began. The calculation leaves out thermal and zero-point expansion.", "The strongest bonds, judged by their lengths, form separate C₆H₁₂O₂N groups and single Cl atoms, and the shortest contact between those is H–Cl at 1.96 Å. Between atoms other than H it is O–N at 2.89 Å.", "Another structure of this formula, in space group P2_12_12_1, made of separate Cl and C₆H₁₂O₂N groups whose atoms are bonded differently, lies 3 meV per atom below the crystal, which counts as a tie, and has nearly the same volume.", "The relaxed crystal is itself among the listed phases, and the Materials Project or the COD lists a sample in its space group.", "No moments survive from a start with parallel spins.", "The band gap is indirect, from a point near k = (0.42, 0.38, −0.04) to the zone-boundary point k = (0, 0, 0.5). The least direct gap lies at the zone-boundary point k = (0, 0, 0.5). Here k is in the reciprocal axes of the conventional cell."]}, "run_times": {"relaxation_and_ground_state": ["The learned potential PET-MAD, first guess at the structure, which DFT may not use (44 atoms): 34 s on 4 vCPUs (AMD EPYC).", "r²SCAN+rVV10 single point, 2 runs (44 atoms, 24 k-points, spin-polarised): 11 to 13 s each on 16 vCPUs (AMD EPYC).", "r²SCAN+rVV10 relaxation, 4 runs (44 atoms): from 20 s (3×3×3 k-mesh, 9 steps) to 29 s (24 k-points, 13 steps) on 16 vCPUs (AMD EPYC), summing to 94 s.", "r²SCAN+rVV10 single point with band energies, 3 runs (44 atoms, 24 k-points): from 9 s (bands at 17 k-points) to 48 s (bands at 86 k-points) on 16 vCPUs, summing to 71 s.", "Together these used 53 vCPU-minutes."]}}